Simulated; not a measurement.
{"formula": "Mn2TeSe3", "space_group": "P-3m1", "property": "electric field gradients and quadrupole couplings", "method": {"name": "r²SCAN+rVV10", "program": "dft", "known_error": "In our tests on 74 crystals, none a known magnet or with a U, 83 quadrupole couplings lay typically 10% from the measured ones, but small ones can be far off, and in four salts with nearly degenerate d orbitals Fe's Mössbauer splittings were mostly 1.6 to 3 times too large."}, "notes": ["The gradients are for atoms at rest. Vzz is the tensor's principal value of largest size. A coupling is the size of eQVzz/h, for the isotope's tabulated quadrupole moment Q (Stone, IAEA, INDC(NDS)-0833, 2021). A site's number counts its element's sites in the structure's order.", "Spin–orbit coupling is left out, which can move the gradients at and beside Te. In our tests it moved some heavy elements' by next to nothing, and Bi's in Bi₂Se₃ by over half.", "The gradients are those of the magnetic state, whose order, uneven filling of the orbitals or slight distortion can give a site a gradient or an asymmetry that the structure's symmetry forbids. Where it makes a site's atoms differ, the largest is given. An NQR line leaves out the hyperfine field of that order, which would split it.", "The remaining notes are on the crystal's structure and ground state.", "Without a U, r²SCAN+rVV10 can turn an insulating sulfide or selenide with moments into a metal, as r²SCAN did GaV₄S₈ in our tests, though most such metals had no gap in HSE06 either.", "r²SCAN+rVV10 can give a metal moments that are too large, or that the real one lacks, and can choose the wrong order.", "r²SCAN's large moments on Mn made several metals' volumes over 5% too large in our tests."], "caution": "Some of these results are doubtful; see the notes after them.", "structure": {"cell": {"a": 7.3, "c": 5.769}, "sites": [["Mn", "1a", 0, 0, 0], ["Mn", "3e", 0.5, 0, 0], ["Te", "2d", "1/3", "2/3", 0.2927], ["Se", "6i", 0.1688, 0.8312, 0.7673]], "relaxed_in": "r²SCAN+rVV10", "starting_structure": "a calculated one from the Alexandria database"}, "values": {"sites": {"Mn1": {"Vzz_1e21_V_per_m2": 0.79, "asymmetry": 0.0, "Vzz_axis": "along c", "isotope": "55Mn", "quadrupole_coupling_size_MHz": 6.31, "highest_NQR_line_MHz": 1.89}, "Mn2": {"Vzz_1e21_V_per_m2": 0.75, "asymmetry": 0.66, "Vzz_axis": "at 81° to its shortest bond (to Se)", "isotope": "55Mn", "quadrupole_coupling_size_MHz": 5.95, "highest_NQR_line_MHz": 1.67}, "Te": {"Vzz_1e21_V_per_m2": 8.0, "asymmetry": 0.0}, "Se": {"Vzz_1e21_V_per_m2": -2.46, "asymmetry": 0.38}}}, "ground_state": {"method": "r²SCAN+rVV10", "program": "dft", "energy_above_hull_meV_per_atom": 44, "magnetic_order": "ferromagnetic"}, "notes_on_the_results": {"notes": ["By Löwdin's projections, Mn1's d orbitals hold 5.41 electrons, and dxy + dx²−y² − (dxz + dyz)/2 − dz² is +0.03, with z along the axis of Vzz; Mn2's d orbitals hold 5.47 electrons, and dxy + dx²−y² − (dxz + dyz)/2 − dz² is −0.08, with z along the axis of Vzz. These counts move charge from anions to cations, so they compare only between sites with like neighbours, and to about 0.03 electron. A positive imbalance makes Vzz more positive, but uneven p orbitals, which aren't counted, often outweigh it.", "At Te and Se, a coarser mesh of k-points may change the gradient by up to a quarter, or by 0.04 × 10²¹ V/m² where it is small.", "The remaining notes are on the crystal's structure and ground state.", "The crystal's relaxation moved far from the starting structure."]}, "run_times": {"this_property": ["r²SCAN+rVV10 single point with electric field gradients, 2 runs (12 atoms, spin-polarised): 36 s (432 k-points) and 64 s (825 k-points) on 16 vCPUs (AMD EPYC).", "r²SCAN+rVV10 single point (12 atoms, 432 k-points, spin-polarised): 45 s on 16 vCPUs (AMD EPYC).", "Together these used 39 vCPU-minutes."]}}